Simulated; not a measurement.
{"film": "amorphous In–Ga–Zn oxide (In:Ga:Zn = 3:1:2)", "defect": "one added H", "method": "Plane-wave PAW DFT in VASP 6.6.1, with the potentials In_d, Ga_d_GW, Zn, O and H, at 450 eV, in a periodic amorphous cell of about 72 metal atoms, made self-consistent at the one k-point (¼, ¼, ¼). Each run begins with a rough one in PBEsol, which in a charged cell gives a BRMIX warning, as it starts from neutral atoms. Every run is a single point at a structure that r²SCAN relaxed in our DFT code, in a cell that a learned potential had quenched. A defect's structure is a minimum from a search about one site. It needn't be the lowest there, nor its charge the stable one. The cell has one defect for about 100 O, and a uniform background cancels any charge. Its O are matched to the perfect film's by the least movement, which also names any vacant site, and a distance from the defect is from the nearest of that site and its H. r²SCAN and LAK are meta-GGAs, and HSE06 is a screened hybrid. A quadrupole coupling, as NMR sees it, is C_Q = eQV_zz/h, where V_zz is the largest principal value in size of the electric field gradient at the nucleus, with the atoms at rest and no spin. η is that tensor's asymmetry, from 0 to 1, and near 1 the sign of C_Q means little. Q is 2.85783 for ²H, −25.58 for ¹⁷O, 772 for ¹¹⁵In, 107 for ⁷¹Ga and 122 for ⁶⁷Zn, in mb (Pyykkö, Mol. Phys. 116, 1328, 2018), the last good to 8%. The cores are frozen, so their polarisation is left out. The atoms described are any H, any hydroxyl's O, the nearest metal to any H on metal and, where electrons are trapped, the nearby metal or pair of metals whose spheres gain most s electrons in r²SCAN. Beside an H, those must also match the metals that hold the electrons in our DFT code. If that leaves no O or no metal, the most changed one is added, which is that within 4 Å whose 1s level the defect moves most, up or down. In, Ga and Zn count as bonded to O within 2.65, 2.35 and 2.5 Å, and to H within 2.45, 2.2 and 2.25, and H to O within 1.3. Sites with no such form, which can be most of them, give no value. Two sites that lead to one form count once, and a quantity is over those that have it in all its methods.", "film's_making": "The film is modelled by 7 cubic, periodic and stoichiometric cells of 168 atoms, with no surface and no hydrogen of their own. A learned potential cooled each from a melt, at 10 K/ps from 1,900 to 700 K, at no pressure. 1 more of this film's cells was dropped for beginning to crystallise. r²SCAN relaxed the cells to zero pressure, though a cube keeps a shear stress of about 1 GPa, and aged them: it put a vacancy (neutral, and +2) or a proton at each O, or a hydride beside each metal atom, relaxed, undid that and relaxed again, and kept any form that was over 0.04 eV lower with no O–O or metal–metal bond. A wider search can still find lower ones. A sputtered or ALD film isn't made so, and its structure may differ.", "known_errors": "Against PySCF's r²SCAN with all electrons in 11 small molecules, the gradients at In, Ga and Zn were on average 10 to 12% too small with the usual potentials, and 2 to 4% with semicore ones, which free the next s and p shells. With either they were about 4% too small at O, and 3% too large at H. In four cells of amorphous InGaZnO₄, semicore potentials raised In's by 10%, Ga's by 9% and Zn's by 4%. No value here is corrected for that. In five defects' cells with the usual potentials, a cutoff of 600 eV or four k-points moved an element's in r²SCAN by under 1% on average. No larger cell was tried, and no second code has repeated a film.", "lab_check": "Against seven measured couplings of Zn, Ga and O in crystalline oxides and hydroxides, r²SCAN's median miss was 20%, which misses our bar of 15%, LAK's 20% and HSE06's 18%. r²SCAN's were 20 to 26% too small at three Ga, 43% at the one Zn, and up to 17% too large at three O. With semicore potentials, which we tried afterwards, its median miss was 18%. We found none at In or H, or in a film.", "summary_of": "Quadrupole couplings", "density_g/cm³": 6.19, "cells": 7, "the size of ²H's C_Q at a hydroxyl's H at charge +1, in MHz": {"values": 29, "how_many_of_those_are_of_a_form_that": {"leaves a lasting rearrangement of the film": 4, "lies over another that a wider search found at its site": 2, "relaxes to another structure in HSE06": 2}, "mean": {"r²SCAN": 0.241, "LAK": 0.239, "HSE06": 0.242}, "standard_deviation": {"r²SCAN": 0.048, "LAK": 0.05, "HSE06": 0.048}, "least": {"r²SCAN": 0.105, "LAK": 0.099, "HSE06": 0.104}, "most": {"r²SCAN": 0.305, "LAK": 0.306, "HSE06": 0.306}, "mean_by_the_atom's_neighbours,_or_for_a_hydroxyl's_H_by_its_O's": {"In2 (3 values)": {"r²SCAN": 0.245, "LAK": 0.244, "HSE06": 0.247}, "In2Zn (9 values)": {"r²SCAN": 0.238, "LAK": 0.237, "HSE06": 0.239}, "In3 (6 values)": {"r²SCAN": 0.25, "LAK": 0.249, "HSE06": 0.251}}}, "the size of ²H's C_Q at a hydroxyl's H at charge −1 (with two electrons trapped on metals), in MHz": {"values": 28, "how_many_of_those_are_of_a_form_that": {"is shallow in r²SCAN, and may ionise in a larger cell": 20, "is of a sort that in HSE06 is almost never as stable as charge +1, except in Ga-rich films with no In": 28, "leaves a lasting rearrangement of the film": 11, "relaxes to another structure in HSE06": 3, "lies over another that a wider search found at its site": 3}, "mean": {"r²SCAN": 0.25, "LAK": 0.249, "HSE06": 0.251}, "standard_deviation": {"r²SCAN": 0.043, "LAK": 0.044, "HSE06": 0.043}, "least": {"r²SCAN": 0.117, "LAK": 0.111, "HSE06": 0.116}, "most": {"r²SCAN": 0.3, "LAK": 0.3, "HSE06": 0.302}, "mean_by_the_atom's_neighbours,_or_for_a_hydroxyl's_H_by_its_O's": {"In2Zn (8 values)": {"r²SCAN": 0.266, "LAK": 0.266, "HSE06": 0.268}, "InGa (5 values)": {"r²SCAN": 0.27, "LAK": 0.269, "HSE06": 0.271}, "InGaZn (3 values)": {"r²SCAN": 0.236, "LAK": 0.236, "HSE06": 0.237}, "InZn2 (3 values)": {"r²SCAN": 0.251, "LAK": 0.25, "HSE06": 0.253}}}, "the size of ²H's C_Q at an H on metal at charge −1, in MHz": {"values": 28, "how_many_of_those_are_of_a_form_that": {"is of a sort that usually isn't the lowest at this charge": 28, "leaves a lasting rearrangement of the film": 8, "relaxes to another structure in HSE06": 2}, "mean": {"r²SCAN": 0.056, "LAK": 0.059, "HSE06": 0.058}, "standard_deviation": {"r²SCAN": 0.014, "LAK": 0.014, "HSE06": 0.014}, "least": {"r²SCAN": 0.026, "LAK": 0.027, "HSE06": 0.028}, "most": {"r²SCAN": 0.078, "LAK": 0.082, "HSE06": 0.079}, "mean_by_the_atom's_neighbours,_or_for_a_hydroxyl's_H_by_its_O's": {"In (3 values)": {"r²SCAN": 0.058, "LAK": 0.06, "HSE06": 0.059}, "In2 (3 values)": {"r²SCAN": 0.054, "LAK": 0.056, "HSE06": 0.056}, "InGa (4 values)": {"r²SCAN": 0.067, "LAK": 0.07, "HSE06": 0.068}, "InZn (10 values)": {"r²SCAN": 0.051, "LAK": 0.053, "HSE06": 0.053}, "Zn2 (3 values)": {"r²SCAN": 0.064, "LAK": 0.066, "HSE06": 0.066}}}, "the size of ¹¹⁵In's C_Q at a metal with a share of the trapped electrons at charge −1 (with two electrons trapped on metals), in MHz": {"values": 34, "how_many_of_those_are_of_a_form_that": {"is shallow in r²SCAN, and may ionise in a larger cell": 25, "is of a sort that in HSE06 is almost never as stable as charge +1, except in Ga-rich films with no In": 34, "leaves a lasting rearrangement of the film": 18, "relaxes to another structure in HSE06": 6}, "mean": {"r²SCAN": 265, "LAK": 275, "HSE06": 285}, "standard_deviation": {"r²SCAN": 83, "LAK": 81, "HSE06": 85}, "most": {"r²SCAN": 419, "LAK": 427, "HSE06": 443}, "mean_by_the_atom's_neighbours,_or_for_a_hydroxyl's_H_by_its_O's": {"3 O (10 values)": {"r²SCAN": 334, "LAK": 342, "HSE06": 356}, "4 O (16 values)": {"r²SCAN": 259, "LAK": 269, "HSE06": 279}, "5 O (8 values)": {"r²SCAN": 192, "LAK": 204, "HSE06": 210}}}, "the size of ¹¹⁵In's C_Q at the most changed metal within 4 Å at charge +1, in MHz": {"values": 11, "how_many_of_those_are_of_a_form_that": {"leaves a lasting rearrangement of the film": 1, "relaxes to another structure in HSE06": 1}, "mean": {"r²SCAN": 234, "LAK": 233, "HSE06": 247}, "standard_deviation": {"r²SCAN": 72, "LAK": 73, "HSE06": 76}, "least": {"r²SCAN": 120, "LAK": 118, "HSE06": 127}, "most": {"r²SCAN": 326, "LAK": 325, "HSE06": 342}, "mean_by_the_atom's_neighbours,_or_for_a_hydroxyl's_H_by_its_O's": {"5 O (5 values)": {"r²SCAN": 251, "LAK": 250, "HSE06": 265}, "6 O (6 values)": {"r²SCAN": 220, "LAK": 218, "HSE06": 231}}}, "the size of ¹¹⁵In's C_Q at the nearest metal to an H on metal at charge −1, in MHz": {"values": 10, "how_many_of_those_are_of_a_form_that": {"is of a sort that usually isn't the lowest at this charge": 10, "leaves a lasting rearrangement of the film": 3}, "mean": {"r²SCAN": 328, "LAK": 327, "HSE06": 344}, "standard_deviation": {"r²SCAN": 129, "LAK": 127, "HSE06": 137}, "least": {"r²SCAN": 178, "LAK": 180, "HSE06": 185}, "most": {"r²SCAN": 575, "LAK": 571, "HSE06": 606}, "mean_by_the_atom's_neighbours,_or_for_a_hydroxyl's_H_by_its_O's": {"4 O and 1 H (4 values)": {"r²SCAN": 324, "LAK": 321, "HSE06": 340}, "5 O and 1 H (6 values)": {"r²SCAN": 331, "LAK": 330, "HSE06": 347}}}, "the size of ¹⁷O's C_Q at a hydroxyl's O at charge +1, in MHz": {"values": 29, "how_many_of_those_are_of_a_form_that": {"leaves a lasting rearrangement of the film": 4, "lies over another that a wider search found at its site": 2, "relaxes to another structure in HSE06": 2}, "mean": {"r²SCAN": 5.43, "LAK": 5.66, "HSE06": 5.46}, "standard_deviation": {"r²SCAN": 1.01, "LAK": 0.96, "HSE06": 1.03}, "least": {"r²SCAN": 2.44, "LAK": 2.82, "HSE06": 2.39}, "most": {"r²SCAN": 6.91, "LAK": 7.15, "HSE06": 6.93}, "mean_by_the_atom's_neighbours,_or_for_a_hydroxyl's_H_by_its_O's": {"In2 (3 values)": {"r²SCAN": 5.69, "LAK": 5.8, "HSE06": 5.77}, "In2Zn (9 values)": {"r²SCAN": 5.3, "LAK": 5.6, "HSE06": 5.3}, "In3 (6 values)": {"r²SCAN": 5.37, "LAK": 5.69, "HSE06": 5.34}}}, "the size of ¹⁷O's C_Q at a hydroxyl's O at charge −1 (with two electrons trapped on metals), in MHz": {"values": 28, "how_many_of_those_are_of_a_form_that": {"is shallow in r²SCAN, and may ionise in a larger cell": 20, "is of a sort that in HSE06 is almost never as stable as charge +1, except in Ga-rich films with no In": 28, "leaves a lasting rearrangement of the film": 11, "relaxes to another structure in HSE06": 3, "lies over another that a wider search found at its site": 3}, "mean": {"r²SCAN": 5.68, "LAK": 5.91, "HSE06": 5.71}, "standard_deviation": {"r²SCAN": 0.98, "LAK": 0.9, "HSE06": 1.02}, "least": {"r²SCAN": 3.0, "LAK": 3.32, "HSE06": 2.92}, "most": {"r²SCAN": 7.74, "LAK": 7.52, "HSE06": 7.88}, "mean_by_the_atom's_neighbours,_or_for_a_hydroxyl's_H_by_its_O's": {"In2Zn (8 values)": {"r²SCAN": 5.72, "LAK": 6.07, "HSE06": 5.73}, "InGa (5 values)": {"r²SCAN": 6.75, "LAK": 6.77, "HSE06": 6.84}, "InGaZn (3 values)": {"r²SCAN": 5.08, "LAK": 5.32, "HSE06": 5.14}, "InZn2 (3 values)": {"r²SCAN": 5.28, "LAK": 5.59, "HSE06": 5.33}}}, "the size of ¹⁷O's C_Q at the most changed O within 4 Å at charge −1, in MHz": {"values": 28, "how_many_of_those_are_of_a_form_that": {"is of a sort that usually isn't the lowest at this charge": 28, "leaves a lasting rearrangement of the film": 8, "relaxes to another structure in HSE06": 2}, "mean": {"r²SCAN": 3.86, "LAK": 3.62, "HSE06": 4.04}, "standard_deviation": {"r²SCAN": 1.16, "LAK": 1.09, "HSE06": 1.2}, "least": {"r²SCAN": 1.5, "LAK": 1.43, "HSE06": 1.5}, "most": {"r²SCAN": 6.33, "LAK": 5.98, "HSE06": 6.56}, "mean_by_the_atom's_neighbours,_or_for_a_hydroxyl's_H_by_its_O's": {"In2Ga (7 values)": {"r²SCAN": 4.45, "LAK": 4.15, "HSE06": 4.67}, "In2Zn (4 values)": {"r²SCAN": 4.95, "LAK": 4.58, "HSE06": 5.2}}}, "the size of ⁶⁷Zn's C_Q at the most changed metal within 4 Å at charge +1, in MHz": {"values": 11, "how_many_of_those_are_of_a_form_that": {"leaves a lasting rearrangement of the film": 2, "lies over another that a wider search found at its site": 1}, "mean": {"r²SCAN": 21.9, "LAK": 22.3, "HSE06": 22.5}, "standard_deviation": {"r²SCAN": 5.7, "LAK": 5.8, "HSE06": 5.9}, "least": {"r²SCAN": 8.0, "LAK": 8.2, "HSE06": 8.0}, "most": {"r²SCAN": 27.6, "LAK": 28.1, "HSE06": 27.8}, "mean_by_the_atom's_neighbours,_or_for_a_hydroxyl's_H_by_its_O's": {"4 O (7 values)": {"r²SCAN": 23.7, "LAK": 24.0, "HSE06": 24.6}, "5 O (4 values)": {"r²SCAN": 18.7, "LAK": 19.1, "HSE06": 18.9}}}, "the size of ⁶⁷Zn's C_Q at the nearest metal to an H on metal at charge −1, in MHz": {"values": 13, "how_many_of_those_are_of_a_form_that": {"is of a sort that usually isn't the lowest at this charge": 13, "leaves a lasting rearrangement of the film": 4, "relaxes to another structure in HSE06": 1}, "mean": {"r²SCAN": 14.9, "LAK": 15.2, "HSE06": 15.5}, "standard_deviation": {"r²SCAN": 4.8, "LAK": 4.8, "HSE06": 4.9}, "least": {"r²SCAN": 9.7, "LAK": 10.3, "HSE06": 10.6}, "most": {"r²SCAN": 24.1, "LAK": 24.6, "HSE06": 25.3}, "mean_by_the_atom's_neighbours,_or_for_a_hydroxyl's_H_by_its_O's": {"3 O and 1 H (6 values)": {"r²SCAN": 15.7, "LAK": 16.0, "HSE06": 16.3}, "4 O and 1 H (7 values)": {"r²SCAN": 14.3, "LAK": 14.6, "HSE06": 14.8}}}, "the size of ⁷¹Ga's C_Q at a metal with a share of the trapped electrons at charge −1 (with two electrons trapped on metals), in MHz": {"values": 7, "how_many_of_those_are_of_a_form_that": {"is of a sort that in HSE06 is almost never as stable as charge +1, except in Ga-rich films with no In": 7, "is shallow in r²SCAN, and may ionise in a larger cell": 5, "lies over another that a wider search found at its site": 3, "leaves a lasting rearrangement of the film": 1}, "mean": {"r²SCAN": 19.1, "LAK": 20.4, "HSE06": 20.3}, "standard_deviation": {"r²SCAN": 6.5, "LAK": 6.9, "HSE06": 7.0}, "most": {"r²SCAN": 28.3, "LAK": 30.0, "HSE06": 30.0}}, "the size of ⁷¹Ga's C_Q at the most changed metal within 4 Å at charge +1, in MHz": {"values": 7, "how_many_of_those_are_of_a_form_that": {"leaves a lasting rearrangement of the film": 1, "lies over another that a wider search found at its site": 1, "relaxes to another structure in HSE06": 1}, "mean": {"r²SCAN": 16.9, "LAK": 17.0, "HSE06": 17.5}, "standard_deviation": {"r²SCAN": 6.7, "LAK": 6.8, "HSE06": 6.9}, "least": {"r²SCAN": 8.3, "LAK": 8.3, "HSE06": 8.6}, "most": {"r²SCAN": 26.6, "LAK": 26.9, "HSE06": 27.6}, "mean_by_the_atom's_neighbours,_or_for_a_hydroxyl's_H_by_its_O's": {"4 O (4 values)": {"r²SCAN": 16.1, "LAK": 16.2, "HSE06": 16.8}, "5 O (3 values)": {"r²SCAN": 17.8, "LAK": 18.0, "HSE06": 18.4}}}, "the size of ⁷¹Ga's C_Q at the nearest metal to an H on metal at charge −1, in MHz": {"values": 5, "how_many_of_those_are_of_a_form_that": {"leaves a lasting rearrangement of the film": 1, "is of a sort that usually isn't the lowest at this charge": 5, "relaxes to another structure in HSE06": 1}, "mean": {"r²SCAN": 17.6, "LAK": 17.5, "HSE06": 18.2}, "standard_deviation": {"r²SCAN": 7.7, "LAK": 7.8, "HSE06": 8.0}, "least": {"r²SCAN": 7.9, "LAK": 7.8, "HSE06": 8.0}, "most": {"r²SCAN": 27.7, "LAK": 27.8, "HSE06": 28.7}}}